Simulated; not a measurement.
{"title": "A matched pair for the selective deposition of Ru: RuO₄, with CF₃COOH as the inhibitor, on Ru(0001) and on SiOCH", "precursor": "RuO₄ [ruthenium tetroxide]", "inhibitor": "CF₃COOH [trifluoroacetic acid]", "co-reactant": "H₂ [hydrogen]", "series": ["Selective deposition: RuO₄ [ruthenium tetroxide], after each inhibitor, on two surfaces. The first is bare Ru(0001), and the second is methylated amorphous SiO₂ (a model of SiOCH), with 2.8 Si–CH₃ and 1.4 OH per nm²"], "method": "Plane-wave PAW DFT, on periodic slabs. Learned potentials quenched any glass and proposed the poses and paths, and r²SCAN+rVV10 refined the lowest, so it gives the structures, bond lengths and charges. The other functionals' energies are single points on those structures, with hybrids only where the slab has a gap. A lower pose or path may exist, and only a few sorts of first reaction were searched. On a layer those were up to three sorts at what is left of the surface, and one attack on the inhibitor.", "known_errors": "Such calculations failed our test of whether they predict a measured selectivity. A kinetic rule, which we fixed beforehand, turned their energies into a call of growth on one surface, on the other, or with no selectivity. It was right for 22 of 50 published cases (44%), where always saying “no selectivity” is right for 25. Of the 25 selective cases it got 6 and had 3 backwards, and it called 9 of the other 25 selective. Where all the functionals agreed it was right for 19 of 38. On 24 further cases it got 11, as does that same guess. This tests the slabs, the energies and that rule together, and says nothing of any one energy's accuracy. The simpler comparisons of rates that are given here weren't tested themselves, and neither they nor the methods' agreement should be read as a forecast of whether or where a film grows. Each surface is one small, ideal patch, which is taken to stay as it is. A rate is that of the most reactive site that was found, however scarce, so a face with few such sites can seem as reactive as one with many. Steps, grain boundaries, dirt, later reactions, the precursor's decomposition in the gas and the growth of nuclei are left out, so a ratio of first steps' rates isn't a film's selectivity. This method's transition states missed our check against measurements: r²SCAN+rVV10 put 18 of 19, mostly of small molecules on silicon and metals, lower against the gas than experiments do, and was off by 0.38 eV on average (76% of their mean size, or 3.7 decades in a rate at 250 °C), and rev-vdW-DF2 by 0.30 eV (59%). A second check judged r²SCAN+rVV10's mean errors by pass marks that we fixed beforehand. Its measurements are mostly of small molecules, and its desorptions mostly of weakly bound ones, near 200 K. The 55 free-energy barriers to desorption from metals were 22% off, mostly too high, which passes, but is no better than guessing one value for all (rev-vdW-DF2 was 30% off, mostly too low, and misses). Without Au and Ag r²SCAN+rVV10's error is 32%, which would miss. The 31 on bare oxides and graphite were 18% off, which passes (rev-vdW-DF2 was 29% off, and misses). The 20 prefactors of desorption were 1.5 decades off, mostly too high, which only just passes, but is no better than guessing one value for all. The 16 free-energy barriers to a first reaction on metals were 26% off, mostly too low, which misses (rev-vdW-DF2 was 26% off, mostly too low, and misses). The 14 free-energy barriers to a layer's decomposition on metals were 51% off, mostly too high, which misses, and is no better than guessing one value for all (rev-vdW-DF2 was 50% off, and misses). The worst was four times too high, in a perfect layer that left its fragments no free site, and 3 more layers gave no value. The 10 chances that a precursor reacts at a collision were 4.2 decades off, too high in 8, which misses, and is no better than guessing one value for all (rev-vdW-DF2 was 4.0 decades off, too high in 8, and misses). About half of those references are our estimates from the dose that saturates a face, whereas the calculation is for its best site. The 12 chances that H₂ or CH₄ reacts at a collision with a metal were 1.6 decades off, too high in 12, which passes (rev-vdW-DF2 was 1.0 decades off, too high in 10, and passes). The 43 full layers' densities were 27% off, which misses. On metals the outcome was right for 42 of 43 molecules that react on heating, and 18 of 27 that leave whole, which misses. Another 5 of its slowest cases hadn't ended. No rate was checked for a precursor of Mo, Ru or Hf, on a native oxide, or for any precursor on a layer. The SiOCH slab may not be in its lowest form. ", "definitions": "Energies are electronic ones, in eV, with no zero-point term. A binding energy, a top and a reaction energy count from the surface and the molecule apart, and are negative where they lie lower. A reaction's top is its highest saddle, or what stands in for one, and its products may lie higher still. Its barrier is that top above the whole molecule's bound state, as it's given. No barrier was searched between that state and the gas or a path's start, so the desorption barrier is taken as the binding's size. A reaction's values are those of the site where its path was followed, and its product may lie lower at another. A table of the fastest reaction's rates takes each method's own fastest at each temperature. But on a layer each reaction's way in from the gas was followed too, and gives the top where it's the harder step. A layer's loss counts from the intact layer, with any co-reactant apart. It's that of one of the better-held molecules, so a weaker one may go sooner, and the last ones later. A method that has no value for it is given r²SCAN+rVV10's in the fates. Those and the uptakes are a freshly dosed layer's, before any co-reactant. A star marks what is bound to the surface, and ·H a molecule or ligand that has taken up a hydrogen.", "rates": {"about": "Rates are by transition-state theory, from each named method's energies on r²SCAN+rVV10's structures, with a value for each temperature. The spread is the range of the methods' logarithms. rev-vdW-DF2 and optB88-vdW are close kin, so their agreement shows little. Gases are ideal, with their translation, rigid rotation, symmetry number and spin. Calculated vibrations are r²SCAN+rVV10's harmonic ones, of the whole molecule and of the surface's light atoms that it engages. A small imaginary one counts as real, and any under 50 cm⁻¹ is raised to that. Vibrations from the clean face are r²SCAN+rVV10's harmonic ones for the same sort of state without the inhibitor, so they leave out any entropy that crowding takes. Estimated vibrations come from a rule of ours, which turns a gas's rigid motions into soft vibrations and is fitted to calculated ones, so their prefactors are only typical ones. On 919 calculated states, most of them outside that fit, it misses the free energy's thermal part by 12% on average (about 13-fold in a rate at 280 °C), and by far more with bulky ligands, so it's shifted to match a like calculated state where there is one. Every site is taken to cover 0.2 nm², to match the calculated one, to ignore its neighbours and to trap each molecule that strikes it while it's empty. Desorption follows from that by detailed balance. “At once” marks a constant over kT/h, about 10¹³ s⁻¹, where this theory fails and no spread is given. A reaction's rate is how fast an unreacted site is converted for good, if that were its only reaction. A product can fall back until its by-product leaves, or until a further step uses it up, which is assumed to take a second. Only the time that a site spends unreacted is counted, unless a reaction's note says otherwise, so a rate can exceed that step's. A layer's group that leaves as a molecule counts as lost only once it's in the gas. An H atom that splits off an arriving molecule on a metal is assumed not to return. The rate includes the wait for a molecule, so it can't exceed the collisions, and methods that all reach that limit may still differ on the barrier. Tunnelling, other conformers and a weakly bound molecule's free gliding are left out, so the spread isn't the whole error. These are single steps on an ideal face, and not rates of growth.", "celsius": [150, 250, 350], "pressures_Pa": {"precursor": 10, "inhibitor": 100, "co-reactant": 100}}, "surfaces": {"Ru(0001)": {"is": "bare Ru(0001)", "work_function_eV": {"r²SCAN+rVV10": 5.15}}, "SiOCH": {"is": "methylated amorphous SiO₂ (a model of SiOCH), with 2.8 Si–CH₃ and 1.4 OH per nm²", "note": "This is one patch of 1.5 nm² of one glass, whose sites differ from each other and from other patches'. It has strained small rings, and hollows about 5 Å deep. Its methyls are all on top, where a real low-k film also has them inside, and often pores.", "slab's_band_edges_from_the_vacuum_eV": {"r²SCAN+rVV10": {"highest_filled": -7.73, "lowest_empty": -1.43}, "HSE06-D3(BJ)": {"highest_filled": -8.57, "lowest_empty": -1.24}}}}, "precursor_on_the_clean_surfaces": {"Ru(0001)": {"doubts": ["Some of these results are doubtful; see the notes after them."], "whole_molecule": {"held_by": "9 bonds between its O and the face's Ru and 1 bond between its Ru and the face's Ru", "shortest_distances_Å": {"its O to the face's Ru": 2.13, "its Ru to the face's Ru": 2.78}, "its_most_stretched_bond": "Ru–O, by 17%", "bader_charge_of_the_bound_molecule_e": -1.9, "binding_energy_eV": {"r²SCAN+rVV10": -4.76, "rev-vdW-DF2": -4.09, "optB88-vdW": -4.15, "spread": "0.67 eV (14%)"}, "vibrations": "calculated", "desorption": {"log10_prefactor_per_second_at_250_C": 16.8, "log10_rate_constant_per_second": {"r²SCAN+rVV10": [-39.2, -28.5, -21.2], "rev-vdW-DF2": [-31.1, -21.9, -15.7], "optB88-vdW": [-31.9, -22.5, -16.2], "spread": [8.1, 6.6, 5.5]}}}, "fastest_reaction_by_r²SCAN+rVV10_at_250_C": {"equation": "RuO₄ → RuO₃* + O*", "doubts": ["Some of these results are doubtful; see the notes after them."], "sort": "scission of its Ru–O bond", "lengths_at_its_top_Å": {"Ru–O, parting": 2.31}, "bader_charge_of_the_gas's_atoms_at_its_end_e": -2.4, "reaction_energy_eV": {"r²SCAN+rVV10": -5.64, "rev-vdW-DF2": -4.83, "optB88-vdW": -4.86, "spread": "0.81 eV (14%)"}, "vibrations": "calculated", "notes_on_the_results": {"doubts": ["One of its bonds parts where no saddle was located, so its saddle is that of another stage.", "Its reaction energy is that of a lower form of the product, to which no way was calculated."]}}, "notes_on_the_results": {"doubts": ["The search for poses also met a reacted state (RuO₄ → RuO₂* + O* + O*) at about -6.7 eV in r²SCAN+rVV10, below the bound molecule and every product on the surface that is given. No path to it is given, so the molecule may be held more firmly than these values and rates suggest.", "One of its paths starts from a minimum at about -5.3 eV in r²SCAN+rVV10, which lies below the bound molecule but wasn't counted as whole. A molecule that settles there is held more firmly, and may face higher barriers, than is given."]}}, "SiOCH": {"cell": "1.45 nm², 109 atoms before the gas, 1×1 k-points and 540 eV", "doubts": ["Some of these results are doubtful; see the notes after them."], "whole_molecule": {"held_by": "1 hydrogen bond between its O and the face's H", "shortest_distances_Å": {"its O to the face's H": 2.04}, "bader_charge_of_the_bound_molecule_e": -0.03, "binding_energy_eV": {"r²SCAN+rVV10": -0.6, "rev-vdW-DF2": -0.48, "optB88-vdW": -0.69, "HSE06-D3(BJ)": -0.7, "ωB97M-V": -0.58, "spread": "0.22 eV (37%)"}, "vibrations": "calculated", "desorption": {"log10_prefactor_per_second_at_250_C": 15.4, "log10_rate_constant_per_second": {"r²SCAN+rVV10": [9.5, 10.7, 11.4], "rev-vdW-DF2": [11.0, 11.9, 12.5], "optB88-vdW": [8.5, 9.8, 10.7], "HSE06-D3(BJ)": [8.4, 9.8, 10.6], "ωB97M-V": [9.8, 10.9, 11.6], "spread": [2.6, 2.1, 1.9]}}}, "fastest_reaction_by_r²SCAN+rVV10_at_250_C": {"equation": "C–H* + RuO₄ → C–(RuO₄·H)*", "doubts": ["Some of these results are doubtful; see the notes after them."], "sort": "addition of the face's C–H to two of its oxo ligands", "lengths_at_its_top_Å": {"C–H, parting": 1.49, "H–O, forming": 1.12, "O–C, forming": 2.27}, "bader_charge_of_the_gas's_atoms_at_its_end_e": -1.21, "reaction_energy_eV": {"r²SCAN+rVV10": -1.36, "rev-vdW-DF2": -1.07, "optB88-vdW": -1.23, "HSE06-D3(BJ)": -2.16, "ωB97M-V": -2.54, "spread": "1.47 eV (108%)"}, "vibrations": "calculated", "log10_prefactor_per_second_at_250_C": 11.5, "notes_on_the_results": {"doubts": ["Its reaction energy is that of a lower form of the product, to which no way was calculated."]}}, "other_reactions": [{"equation": "O–H* + RuO₄ → O–RuO₃(OH)*", "r²SCAN+rVV10": {"reaction_energy_eV": 0.54}, "notes_on_the_results": {"doubts": ["At 250 °C its product mostly falls back."]}}], "notes_on_the_results": {"doubts": ["The search for poses also met a reacted state at about -1.7 eV in r²SCAN+rVV10, below the bound molecule and every product on the surface that is given. No path to it is given, so the molecule may be held more firmly than these values and rates suggest."]}}}, "inhibitor_on_the_clean_surfaces": {"Ru(0001)": {"whole_molecule": {"held_by": "1 bond between its C and the face's Ru and 2 bonds between its O and the face's Ru", "shortest_distances_Å": {"its C to the face's Ru": 2.12, "its O to the face's Ru": 2.05}, "its_most_stretched_bond": "C–O, by 13%", "bader_charge_of_the_bound_molecule_e": -0.82, "binding_energy_eV": {"r²SCAN+rVV10": -1.41, "rev-vdW-DF2": -1.08, "optB88-vdW": -1.12, "spread": "0.33 eV (23%)"}, "vibrations": "calculated", "desorption": {"log10_prefactor_per_second_at_250_C": 18.3, "log10_rate_constant_per_second": {"r²SCAN+rVV10": [2.0, 5.2, 7.3], "rev-vdW-DF2": [6.0, 8.3, 9.9], "optB88-vdW": [5.5, 7.9, 9.6], "spread": [4.0, 3.1, 2.6]}}}, "fastest_reaction_by_r²SCAN+rVV10_at_250_C": {"equation": "CF₃COOH → O₂CCF₃* + H*", "doubts": ["Some of these results are doubtful; see the notes after them."], "sort": "scission of its O–H bond", "lengths_at_its_top_Å": {"O–H, parting": 1.38}, "bader_charge_of_the_gas's_atoms_at_its_end_e": -0.95, "vibrations": "calculated", "log10_prefactor_per_second_at_250_C": 14.3, "notes_on_the_results": {"doubts": ["Its reaction energy is that of a lower form of the product, to which no way was calculated."]}}}, "SiOCH": {"cell": "1.45 nm², 109 atoms before the gas, 1×1 k-points and 570 eV", "whole_molecule": {"held_by": "1 hydrogen bond between its H and the face's O and 1 hydrogen bond between its O and the face's H", "shortest_distances_Å": {"its H to the face's O": 1.76, "its O to the face's H": 1.83}, "bader_charge_of_the_bound_molecule_e": -0.02, "binding_energy_eV": {"r²SCAN+rVV10": -0.83, "rev-vdW-DF2": -0.76, "optB88-vdW": -0.88, "HSE06-D3(BJ)": -0.8, "ωB97M-V": -0.79, "spread": "0.12 eV (14%)"}, "vibrations": "calculated", "desorption": {"log10_prefactor_per_second_at_250_C": 17.5, "log10_rate_constant_per_second": {"r²SCAN+rVV10": [8.8, 10.4, 11.6], "rev-vdW-DF2": [9.6, 11.2, 12.2], "optB88-vdW": [8.2, 10.0, 11.2], "HSE06-D3(BJ)": [9.1, 10.7, 11.8], "ωB97M-V": [9.3, 10.9, 11.9], "spread": [1.4, 1.2, 1.0]}}}, "fastest_reaction_by_r²SCAN+rVV10_at_250_C": {"equation": "OH* + CF₃COOH → O₂CCF₃* + H₂O", "sort": "condensation of its O–H with the face's O–H group", "lengths_at_its_top_Å": {"O–H, parting": 1.94, "Si–O, parting": 2.3, "H–O, forming": 0.97, "Si–O, forming": 1.71}, "reaction_energy_with_the_by_product_in_the_gas_eV": {"r²SCAN+rVV10": -0.03, "rev-vdW-DF2": 0.03, "optB88-vdW": -0.07, "HSE06-D3(BJ)": -0.01, "ωB97M-V": -0.07, "spread": "0.10 eV"}, "desorption_barrier_of_the_by_product_eV": {"r²SCAN+rVV10": 0.4, "rev-vdW-DF2": 0.33, "optB88-vdW": 0.41, "HSE06-D3(BJ)": 0.32, "ωB97M-V": 0.37, "spread": "0.09 eV (22%)"}, "vibrations": "calculated", "log10_prefactor_per_second_at_250_C": 12.2}, "other_reactions": [{"equation": "CF₃COOH → O₂CCF₃* + H*, opening one of the face's Si–O bonds", "notes_on_the_results": {"doubts": ["At 250 °C its product mostly falls back."]}}, {"equation": "CF₃COOH → C₂HO₂F₃(CH₃)*, with what it took from the face in brackets"}]}}, "inhibitor_layers": {"Ru(0001)": {"form": "a layer of C₂O₂F₃ from CF₃COOH, held by O–Ru bonds (CF₃COOH → C₂O₂F₃* + ½ H₂)", "molecules_in_the_cell": 10, "molecules_per_nm2": 6.3, "height_Å": 4.9, "bonds_to_the_face": {"O–Ru": {"for_each_molecule": 2.0, "mean_Å": 2.09}}, "share_of_the_face_hidden_from_above": 0.99, "widest_opening_from_above_Å": 0.3, "widest_opening_with_one_missing_Å": 2.1, "energy_of_adding_the_first_eV": {"r²SCAN+rVV10": -1.59, "rev-vdW-DF2": -1.36, "optB88-vdW": -1.47, "spread": "0.23 eV (14%)"}, "loss_by_heat": {"equation": "C₂F₃O₂* → C₂F₃O* + O*", "doubts": ["An acid's layer on a metal may also decompose by C–F scission, which wasn't searched, and so may go far sooner than this.", "Some of these results are doubtful; see the notes after them."], "reaction_energy_eV": {"r²SCAN+rVV10": 0.89, "rev-vdW-DF2": 0.87, "optB88-vdW": 0.9, "spread": "0.03 eV (3%)"}, "vibrations": "calculated and estimated", "log10_rate_of_crossing_its_top_per_molecule_per_second": {"r²SCAN+rVV10": [-2.6, 0.4, 2.5], "rev-vdW-DF2": [-1.4, 1.4, 3.3], "optB88-vdW": [-2.1, 0.8, 2.8], "spread": [1.2, 1.0, 0.8]}, "notes_on_the_results": {"doubts": ["By r²SCAN+rVV10 at 250 °C its product mostly falls back, so its rate of crossing is an upper limit on its decomposing by this path.", "In C₂F₃O₂* → C₂F₃O* + O* nothing was followed to the gas. Its products lie where the path ended, which may be far above their lowest places. So the molecule may decompose nearly as fast as it crosses that top.", "The layer is crowded, in that its weakest molecule gains 0.7 eV less than a lone one in r²SCAN+rVV10. Any one molecule's loss can relieve that, so a fast loss may only thin the layer."]}}}, "SiOCH": {"form": "a layer of C₂O₂F₃ from CF₃COOH, held by O–Si bonds, in place of some of the face's OH (CF₃COOH + OH* → C₂O₂F₃* + H₂O)", "doubts": ["Some of these results are doubtful; see the notes after them."], "molecules_in_the_cell": 1, "molecules_per_nm2": 0.7, "height_Å": 2.3, "bonds_to_the_face": {"O–Si": {"for_each_molecule": 1.0, "mean_Å": 1.68}}, "share_of_the_face_hidden_from_above": 0.14, "widest_opening_from_above_Å": 12.0, "face's_protons_left_in_the_cell": {"O–H": 1}, "energy_of_adding_the_first_eV": {"r²SCAN+rVV10": -0.03, "rev-vdW-DF2": 0.03, "optB88-vdW": -0.07, "HSE06-D3(BJ)": -0.01, "ωB97M-V": -0.07, "spread": "0.10 eV"}, "loss_by_H₂": {"equation": "C₂F₃O₂* + H₂ → CF₃COOH + H*", "reaction_energy_with_the_by_product_in_the_gas_eV": {"r²SCAN+rVV10": 1.11, "rev-vdW-DF2": 0.95, "optB88-vdW": 1.11, "HSE06-D3(BJ)": 0.96, "ωB97M-V": 1.09, "spread": "0.16 eV (14%)"}, "vibrations": "calculated", "log10_rate_per_molecule_per_second": {"r²SCAN+rVV10": [-18.4, -14.3, -11.5], "rev-vdW-DF2": [-17.7, -13.7, -11.0], "optB88-vdW": [-18.4, -14.3, -11.5], "HSE06-D3(BJ)": [-18.4, -14.3, -11.6], "ωB97M-V": [-20.7, -16.2, -13.1], "spread": [3.0, 2.5, 2.1]}}, "notes_on_the_results": {"doubts": ["By r²SCAN+rVV10 this form wouldn't be taken up in 100 s at 100 Pa and then stay for a second, between 100 and 300 °C, so the layer may not form.", "The layer that we call full hides 14% of the face, not counting the face's own groups, and has an opening 12.0 Å wide. Molecules in another form might fill that."]}}}, "precursor_on_a_full_layer": {"Ru(0001)": {"note": "These take the layer as given, though r²SCAN+rVV10 doesn't show it to stay at 250 or 350 °C.", "cell": "1.57 nm², with 170 atoms in the slab and its layer, 2×2 k-points and a cutoff of 570 eV", "not_searched": ["No attack on the inhibitor was searched, since none of the usual sorts suits it and this precursor."], "whole_molecule": {"held_by": "no bond or hydrogen bond, going by distances", "shortest_distances_Å": {"its Ru to an inhibitor's F": 3.43}, "height_of_its_Ru_above_the_undisturbed_layer's_highest_heavy_atom_Å": 2.7, "bader_charge_of_the_bound_molecule_e": 0.0, "binding_energy_eV": {"r²SCAN+rVV10": -0.3, "rev-vdW-DF2": -0.19, "optB88-vdW": -0.33, "spread": "0.14 eV (47%)"}, "vibrations": "estimated", "desorption": {"log10_rate_constant_per_second": {"r²SCAN+rVV10": ["at once", "at once", "at once"], "rev-vdW-DF2": ["at once", "at once", "at once"], "optB88-vdW": [12.8, "at once", "at once"]}}}, "notes_on_the_results": {"doubts": ["The whole precursor binds more strongly once it has entered between the inhibitors, which is listed as a reaction."]}}, "SiOCH": "It wasn't calculated, since this layer isn't shown to stay at any of these temperatures, by any of the methods."}, "precursor_on_a_layer_with_one_molecule_missing": {"Ru(0001)": {"note": "These take the layer as given, though r²SCAN+rVV10 doesn't show it to stay at 250 or 350 °C.", "cell": "1.57 nm², with 163 atoms in the slab and its layer, 2×2 k-points and a cutoff of 570 eV", "not_searched": ["No attack on the inhibitor was searched, since none of the usual sorts suits it and this precursor."], "whole_molecule": {"held_by": "no bond or hydrogen bond, going by distances", "shortest_distances_Å": {"its Ru to an inhibitor's F": 3.36}, "height_of_its_Ru_above_the_undisturbed_layer's_highest_heavy_atom_Å": 2.2, "bader_charge_of_the_bound_molecule_e": 0.0, "binding_energy_eV": {"r²SCAN+rVV10": -0.32, "rev-vdW-DF2": -0.18, "optB88-vdW": -0.31, "spread": "0.14 eV (44%)"}, "vibrations": "estimated", "desorption": {"log10_rate_constant_per_second": {"r²SCAN+rVV10": ["at once", "at once", "at once"], "rev-vdW-DF2": ["at once", "at once", "at once"], "optB88-vdW": ["at once", "at once", "at once"]}}}, "notes_on_the_results": {"doubts": ["The whole precursor binds more strongly once it has entered between the inhibitors, which is listed as a reaction."]}}, "SiOCH": "It wasn't calculated, since this layer isn't shown to stay at any of these temperatures, by any of the methods."}, "comparison": {"about": "These are calculated steps on ideal slabs, and no forecast of whether or where a film grows, even where the methods agree. A rule that we built on such steps called 22 of 50 published cases of selective deposition rightly (44%), where always saying “no selectivity” gets 25. What follows comes from the same states as the rates above. The precursor's uptake is how often an empty site gains it for at least a second. Where the bound molecule stays that long, every collision is assumed to count, less any that a calculated saddle before that state turns back. Otherwise it's the collisions times the chance of its likeliest reaction that leaves its central atom there. It has a range where a product can fall back or carry that atom off, or where the whole molecule, if it ignored its neighbours, would fill most sites but leaves within a second, as the further step that uses that state up takes a second or no time. Where r²SCAN+rVV10 has a by-product leave within that second, its calculated exit is the further step, and gives no range. By our own criterion the inhibitor stays where a lone molecule takes the layer's form within 100 s at 100 Pa, and then can't return to the gas within a second. A form that loses an H to a metal, or an acidic one to a bare metallic nitride's N or a metal's adsorbed O (whose hop to the metal is assumed), stays instead unless it's over 0.2 eV uphill in free energy, with that H adsorbed or gone as H₂ at 0.1 Pa, and always where we lack the H's energy. The layer is then taken to be complete, unless heat removes one of its molecules, or takes one over the top of a scission on a metal (other than a β hydrogen's), within a second, which may only thin it, and the precursor then has no rate. Nor has it where a form that wouldn't last crosses such a top, or loses one of two fragments other than H, sooner than it returns to the gas. Otherwise, where no form stays the surface is taken to be clean, though a few molecules may still break there, and where only another form does, whose layer wasn't calculated, the precursor has no rate. A layer is full by our own cut-off on what a further molecule gains, and a missing molecule's site is as it was before the inhibitor came. Further bonds, cross-links and reactions of a molecule's leftover ligands are left out, and only a few sorts of loss were searched. A form that has given off a by-product is assumed not to return, though on a hydroxylated oxide it might, by taking a neighbouring OH's proton.", "the_inhibitor's_fate": {"Ru(0001)": {"note": "These leave out a possible way of decomposing, which wasn't searched.", "r²SCAN+rVV10": ["stays", "thins or decomposes", "thins or decomposes"], "rev-vdW-DF2": ["stays but may not fill its layer", "thins or decomposes", "thins or decomposes"], "optB88-vdW": ["stays", "thins or decomposes", "thins or decomposes"]}, "SiOCH": {"r²SCAN+rVV10": ["reacts too slowly to stay", "reacts too slowly to stay", "reacts too slowly to stay"], "rev-vdW-DF2": ["reacts too slowly to stay", "reacts too slowly to stay", "reacts too slowly to stay"], "optB88-vdW": ["reacts too slowly to stay", "reacts too slowly to stay", "reacts too slowly to stay"], "HSE06-D3(BJ)": ["reacts too slowly to stay", "reacts too slowly to stay", "reacts too slowly to stay"], "ωB97M-V": ["reacts too slowly to stay", "reacts too slowly to stay", "reacts too slowly to stay"]}}, "log10_of_the_precursor's_uptake_on_Ru(0001)_over_that_on_SiOCH": {"without the inhibitor": {"r²SCAN+rVV10": [13.2, 11.5, 10.2], "rev-vdW-DF2": [13.8, 11.9, 10.6], "optB88-vdW": [12.0, 10.5, 9.5], "spread": [1.8, 1.4, 1.1]}}, "at_250_C": {"the inhibitor": "By r²SCAN+rVV10, on Ru(0001) the inhibitor thins or decomposes, and on SiOCH it reacts too slowly to stay. On Ru(0001) heat breaks up a better-held molecule of the layer in very roughly 10^0 s (C₂F₃O₂* → C₂F₃O* + O*, +0.9 eV), though its fragments may rejoin. What that leaves can differ from the calculated gap. On SiOCH the inhibitor would react in about 10^2.8 s, so a longer dose or a slightly lower barrier would leave some of it.", "without the inhibitor": "By r²SCAN+rVV10, on Ru(0001) the precursor binds by 4.8 eV and stays, and is assumed to be taken up at every collision, which is an upper limit, as any barrier on its way in is left out. On SiOCH the precursor is taken up by reacting (C–H* + RuO₄ → C–(RuO₄·H)*), at about 10^-7 s⁻¹. On SiOCH a reaction whose path wasn't found could be faster. Its calculated uptake is at least tenfold faster on Ru(0001) by all 3 methods."}}, "run_times": {"about": "Measured hours of all the calculations that this pair draws on, most of which other records share. A card is a GPU.", "programs": ["dft", "dft", "PET-MAD-S 1.6.0", "dft-python", "simple-dftd3 1.7"], "r²SCAN+rVV10": {"core_hours": 1464.2}, "rev-vdW-DF2": {"core_hours": 339.9}, "optB88-vdW": {"core_hours": 322.75}, "HSE06-D3(BJ)": {"core_hours": 6.64, "card_hours": 0.13}, "ωB97M-V": {"core_hours": 11.92, "card_hours": 0.28}, "searches, and other runs": {"core_hours": 611.09, "card_hours": 0.18}}}